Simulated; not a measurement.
{"formula": "Ag2ZnNiF6", "space_group": "P-1", "property": "relaxed structure and formation energy", "method": {"name": "r²SCAN+U (U = 2.4 eV on Ni)", "program": "dft", "known_error": "On oxides and halides with a U in our tests, it missed measured formation enthalpies by 0.03 eV per atom and volumes by 1% on average. Its competing phases and elements may have used any of our builds. Put on one zero, their energies agreed within 0.13 meV per atom in nine of ten, but about one magnetic run in fifty ended in another state."}, "notes": ["A learned potential took the relaxation's first steps, and DFT finished it. No distortion of lower symmetry was looked for, except any that an order of spins or orbitals brings, so the crystal may be unstable against one.", "The hull is built from a list of measured and predicted phases of these elements, in the same method. Most of those were relaxed by a learned potential and then loosely by DFT, which in a few left the potential's cell as it was.", "The energies of the metals with a U, and of O₂, F₂ and Cl₂, each have a shift that is fitted to measured formation enthalpies.", "In our tests on fluorides of Cr and Co, the method favoured the metal's higher valence by about 0.2 eV per metal atom, which bears on the energy above the hull.", "A label such as F1 counts that element's sites, in the structure's order.", "The crystal's structure is within 0.1 Å of space group C2/m.", "The formation energy is relative to fcc Ag, hcp Zn, Ni's fitted energy and F₂'s fitted energy.", "Our list of phases has no other structure of this formula, so none was compared.", "Its gap is called direct or indirect in the zone of the magnetic cell, which is twice as large as the crystal's primitive cell and folds its bands.", "In our tests on five chlorides and bromides, the gap in r²SCAN with a U was up to 1.5 eV too narrow. We have tested no fluoride, whose gap may be several eV too narrow.", "r²SCAN+U can choose the wrong magnetic order, or give one to a crystal that really has none."], "values": {"formation_energy_eV_per_atom": -1.952, "energy_above_hull_meV_per_atom": 1, "band_gap_eV": 2.33, "gap_is_direct": true, "least_direct_gap_eV": 2.33, "density_g_per_cm3": 6.14, "volume_Å3_per_atom": 12.26, "magnetic_order": "antiferromagnetic", "kind_of_order_is_decided_in_this_method": true, "net_moment_μB_per_formula_unit": 0.0, "dimensions_of_bonding": 3, "is_polar": false, "nearest_neighbours_Å": {"Ni–F": 2.01, "Zn–F": 2.02, "Ag–F": 2.35}, "neighbours": {"Ag": "7 F at 2.35 to 2.88 Å [4 more F at 3.04 to 3.09 Å]", "Zn": "6 F (4 at 2.02 and 2 at 2.03 Å) [ZnF₆ octahedron]", "Ni": "6 F at 2.01 Å [NiF₆ octahedron]", "F1": "1 Ni at 2.01 Å, 1 Zn at 2.02 Å (Ni–F–Zn 151°) and 3 Ag (1 at 2.35, 1 at 2.80 and 1 at 2.88 Å)", "F2": "1 Ni at 2.01 Å, 1 Zn at 2.03 Å (Ni–F–Zn 161°) and 2 Ag at 2.53 Å", "F3": "1 Ni at 2.01 Å, 1 Zn at 2.02 Å (Ni–F–Zn 158°) and 2 Ag at 2.51 Å"}, "shortest_distances_of_other_pairs_Å": {"Ag–Ni": 3.4, "Ag–Zn": 3.4, "Ag–Ag": 3.9, "Zn–Ni": 3.9}, "lowest_mixture_of_other_formulas": [{"formula": "AgNiF3", "space_group": "I4/mcm", "share_of_atoms": 0.5, "formation_energy_eV_per_atom": -1.866, "structure_is_from": "our own calculations"}, {"formula": "AgZnF3", "space_group": "R-3c", "share_of_atoms": 0.5, "formation_energy_eV_per_atom": -2.041, "structure_is_by_analogy": true}], "energy_above_that_mixture_meV_per_atom": 1}, "structure": {"cell": {"a": 5.557, "b": 5.554, "c": 5.568, "alpha": 119.73, "beta": 119.22, "gamma": 90.76}, "sites": [["Ag", "2i", 0.2562, 0.7493, 0.5053], ["Zn", "1a", 0, 0, 0], ["Ni", "1e", 0.5, 0.5, 0], ["F", "2i", 0.163, 0.2585, 0.9193], ["F", "2i", 0.295, 0.2947, 0.5023], ["F", "2i", 0.3016, 0.7993, 0.0005]], "relaxed_in": "r²SCAN+U (U = 2.4 eV on Ni)", "before_relaxation": {"source": "a calculated one from the Alexandria database", "space_group": "P-1", "cell": {"a": 5.654, "b": 5.656, "c": 5.665, "alpha": 119.44, "beta": 119.59, "gamma": 90.68}, "sites": [["Ag", "2i", 0.2578, 0.7492, 0.507], ["Zn", "1a", 0, 0, 0], ["Ni", "1e", 0.5, 0.5, 0], ["F", "2i", 0.1629, 0.2622, 0.9211], ["F", "2i", 0.2916, 0.2976, 0.5037], ["F", "2i", 0.3073, 0.8031, 0.0071]]}}, "notes_on_the_results": {"notes": ["Through its 7 F, Ag shares edges with 4 Ag, 3 Zn and 3 Ni, and corners with 2 Ag, 1 Zn and 1 Ni. Through its 6 F, Zn shares edges with 6 Ag, and corners with 2 Ag and 6 Ni. Through its 6 F, Ni shares edges with 6 Ag, and corners with 2 Ag and 6 Zn.", "Occupations of the d shells' natural orbitals, out of 1 for each spin, with U = 2.4 eV on Ni: Ni, majority 1.00 × 5 and minority 1.00 × 3, 0.10 × 2."]}, "run_times": {"relaxation_and_ground_state": ["The learned potential PET-OMat, first guess at the structure, which DFT may not use (10 atoms): 7 s on 4 vCPUs (Intel Xeon).", "r²SCAN+U single point, 3 runs (10 atoms, 4×4×4 k-mesh): from 9 s (light settings) to 16 s (spin-polarised, light settings) on 4 vCPUs (AMD EPYC), summing to 38 s.", "r²SCAN+U single point, 8 runs (20 atoms, spin-polarised): from 9 s (32 k-points, light settings) to 37 s (196 k-points) on 16 vCPUs (AMD EPYC), summing to 1.7 min.", "r²SCAN+U relaxation, 3 runs (10 atoms, spin-polarised): from 14 s (4×4×4 k-mesh, 7 steps) to 24 s (392 k-points, 2 steps) on 16 vCPUs (AMD EPYC), summing to 57 s.", "r²SCAN+U single point with band energies, 2 runs (20 atoms, 196 k-points, spin-polarised): 44 s (bands at 44 k-points) and 49 s (bands at 142 k-points) on 16 vCPUs (AMD EPYC).", "Together these used 70 vCPU-minutes."]}}